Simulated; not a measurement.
{"subject": "Diffusion of one Ir adatom on Fe(100)", "series": ["Adatoms on Fe(100), in which the adatom changes", "Ir adatoms on metals' bcc (100) faces, in which the substrate's metal changes"], "method": {"RPBE": "Plane-wave PAW in the DFT code, with a cutoff of 420 eV (the middle of a smooth one), 3 × 3 k-points centred on Γ, Gaussian smearing of 0.15 eV extrapolated to zero, and a dipole correction. Spin is collinear, with a free moment. Each site and saddle is converged to 0.03 eV/Å on DFT's own forces, and each saddle's DFT curvature along its path is negative or nearly zero, unless a doubt says otherwise. Forces had an SCF tolerance of 1e-6 eV an atom, which is looser than the default. Each energy had the default, and the program's search for lower electronic states. In a magnetic slab that search keeps the order of the slab's moments.", "r²SCAN+rVV10": "Converged in the same way at its own lattice constant (-0.2%), with a cutoff of 570 eV. Its points began at RPBE's, and it had no search of its own for other sites or paths.", "search": "The learned potential PET-OMat-S v1.0.0, corrected to this case's 75 RPBE points, proposed the structures. From 5 unlike places it found 1 site and traced 1 path between sites, and 2 exchanges with one surface atom, of which DFT followed the lowest if it came within about 0.6 eV of the hops. Every energy here is DFT's, but which sites a saddle joins, and the stability of each point in other directions, rest on that corrected potential.", "left_out": "The energies have no zero-point or thermal part, and no spin–orbit coupling. The cell is neutral, and the surface has no defects but those named."}, "known_errors": ["Against 87 measured barriers on flat faces, mostly of metals, r²SCAN+rVV10's median error is 26% (0.08 eV), more often too high than too low, which misses our mark of 20%. Between cases that share an adatom or a substrate and differ by over 0.1 eV, it has the right order in 169 of 186 pairs, with a mean error of 47% of the mean difference. The measurements have errors too, and those of different laboratories sometimes differ severalfold. On the 67 that all three have, the median errors are 25% in r²SCAN+rVV10, 26% in PBEsol and 19% in RPBE.", "Against 26 measured adsorption energies of metal atoms, nearly all on metals, r²SCAN+rVV10's median error is 26% (0.53 eV; always guessing the measured median gives 15%), and it binds too strongly in 21. That misses our mark of 10%.", "A harder search from other starts, begun on another potential, was made for 24 random cases of this sort. It changed none of 31 barriers by over 0.03 eV, and 2 more had a value in only one of the searches. Rearranged structures are only met by chance, and it met one over 0.1 eV below the usual search's lowest in 1 of those cases. In one its lowest site was 1.6 eV (20%) higher.", "In 15 random cases on flat metals, two more layers with a finer k-mesh and more vacuum changed barriers by a mean of 0.01 eV (2% of their mean size) and at most 0.03 eV, and adsorption energies by a mean of 0.04 eV (1% or less of their mean size) and at most 0.14 eV. In 1 case the larger cell gave no barrier. In one more the two cells' lowest sites were unlike structures, 2.8 eV apart.", "In 11 random cases on flat metals, a wider cell changed barriers by a mean of 0.01 eV (3% of their mean size) and at most 0.07 eV, and adsorption energies by a mean of 0.04 eV (1% of their mean size) and at most 0.11 eV. In one more the two cells' lowest sites were unlike structures, 1.1 eV apart."], "meanings": "An adsorption energy is from the clean slab and the free atom, and is negative where the atom binds. A barrier for hopping is the highest saddle on the lowest route that was found from the adatom's lowest site to a copy of it, less that site's energy. A structure counts as rearranged, and not as a site, if an atom of the slab has left its place, or if the adatom lies over 2 Å below where it would touch the slab from above (by covalent radii). In an exchange the adatom takes a surface atom's place, and that atom becomes the adatom. Its barrier also counts from the lowest site.", "energies_eV": {"barrier for exchange with a surface atom": {"RPBE": 0.98, "r²SCAN+rVV10": 1.197}, "adsorption energy": {"RPBE": -6.368, "r²SCAN+rVV10": -7.246}}, "not_found": ["RPBE has no barrier for hopping in the easiest direction, as it didn't converge on a saddle at the top of the path."], "rates_per_second": {"about": "At 25, 100, 250 and 400 °C, for crossing one copy of that saddle from the site that its barrier counts from, by transition-state theory with no tunnelling or recrossing. The prefactors haven't been checked against measurements, and an error of 0.1 eV in a barrier changes a rate 49-fold at 25 °C and 5.6-fold at 400 °C.", "exchange with a surface atom": {"prefactor": "6.2e12, 7.8e12, 1.1e13, 1.4e13 (assumed to be kT/h, so these rates may be tenfold off or more)", "RPBE": "1.7e-4, 4.5e-1, 3.9e3, 6.5e5", "r²SCAN+rVV10": "3.6e-8, 5.3e-4, 3.2e1, 1.5e4"}}, "routes_in_RPBE": {"barrier for exchange with a surface atom": "On the corrected potential the Fe atom that is pushed out ends 4.1 Å from where the adatom was."}, "sites_and_saddles_in_RPBE": {"lowest site": {"place": "a fourfold hollow", "nearest_neighbours_A": "4 Fe at 2.46, 1 Fe at 2.88", "height_over_the_clean_slab's_outermost_atom_A": 1.46, "most_displaced_atom_of_the_slab": "Fe, by 0.06 Å", "adatom's_Bader_charge_e": -0.84, "adatom's_Hirshfeld_moment_muB_along_the_top_layer's": 1.32, "change_in_the_work_function_eV": 0.13, "atoms_around_the_adatom_A": "Ir 0.00 0.00 0.00; Fe -1.44 1.44 -1.40; Fe 1.44 1.44 -1.40; Fe -1.44 -1.44 -1.40; Fe 1.44 -1.44 -1.40; Fe 0.00 0.00 -2.88; Fe -2.86 0.00 -2.88; Fe 0.00 2.86 -2.88; Fe 0.00 -2.86 -2.88; Fe 2.86 0.00 -2.88"}, "saddle of the exchange": {"energy_over_the_lowest_site_eV": 0.98, "nearest_neighbours_A": "1 Fe at 2.40, 2 Fe at 2.46, 1 Fe at 2.47, 1 Fe at 2.76", "height_over_the_clean_slab's_outermost_atom_A": 0.74, "most_displaced_atom_of_the_slab": "Fe, by 1.37 Å, with its neighbours 1 Fe at 2.35, 2 Fe at 2.42, 1 Ir at 2.47, 1 Fe at 2.72 Å", "adatom's_Bader_charge_e": -0.92, "adatom's_Hirshfeld_moment_muB_along_the_top_layer's": 0.94, "change_in_the_work_function_eV": 0.23, "adatom's_rough_share_of_the_motion_along_the_path": 0.34, "atoms_around_the_adatom_A": "Ir 0.00 0.00 0.00; Fe 0.56 0.56 -2.27; Fe 2.17 -0.94 -0.67; Fe -0.94 2.17 -0.67; Fe -1.74 -1.75 -0.08; Fe 1.89 1.89 -0.70; Fe 0.43 -2.23 -2.00; Fe -2.23 0.44 -2.01; Fe -0.90 -0.90 -3.70; Fe -2.35 -2.35 -2.26; Fe 3.39 0.55 -2.18; Fe 0.55 3.40 -2.18; Fe -3.93 -0.91 -0.69; Fe -0.91 -3.93 -0.69"}, "end of the exchange": {"nearest_neighbours_A": "1 Fe at 2.44, 2 Fe at 2.54, 2 Fe at 2.55, 2 Fe at 2.69, 1 Fe at 2.88, 1 Fe at 2.89", "height_over_the_clean_slab's_outermost_atom_A": 0.06, "most_displaced_atom_of_the_slab": "Fe, by 2.45 Å, with its neighbours 2 Fe at 2.43, 1 Ir at 2.44, 1 Fe at 2.44 Å", "place": "in the place of the atom that it pushed out", "adatom's_Bader_charge_e": -0.97, "adatom's_Hirshfeld_moment_muB_along_the_top_layer's": 0.7, "change_in_the_work_function_eV": 0.05, "atoms_around_the_adatom_A": "Ir 0.00 0.00 0.00; Fe 1.43 1.43 1.37; Fe 1.47 -1.43 -1.50; Fe -1.43 1.47 -1.50; Fe -1.44 -1.44 -1.54; Fe 1.47 1.47 -1.48; Fe -2.69 -0.01 0.00; Fe -0.02 -2.69 0.00; Fe 2.88 0.04 0.01; Fe 0.03 2.89 0.01; Fe 0.02 0.02 -2.97; Fe -2.82 -2.82 -0.06; Fe 2.87 -2.83 -0.06; Fe -2.83 2.87 -0.06; Fe 2.85 2.86 -0.01; Fe 0.03 -2.85 -2.97; Fe -2.85 0.03 -2.97; Fe 2.89 0.02 -2.96; Fe 0.02 2.89 -2.96"}}, "clean_surface": {"work_function_eV": {"RPBE": 3.71, "r²SCAN+rVV10": 3.82}, "top_layer's_d_band_centre_from_the_Fermi_level_eV": {"RPBE": {"Fe": -1.15}}, "largest_Hirshfeld_moment_of_an_atom_muB": {"RPBE": 3.12, "r²SCAN+rVV10": 3.29}}, "free_atom": {"moment_muB": {"RPBE": 3.0, "r²SCAN+rVV10": 3.0}}, "run_times": ["r²SCAN+rVV10 relaxation of a bulk metal in the DFT code (1 atoms): 10 s on 8 vCPUs (AMD EPYC).", "r²SCAN+rVV10 relaxation of a clean slab (96 atoms): 678 s on 16 vCPUs (AMD EPYC).", "RPBE relaxation of a bulk metal in the DFT code (1 atoms): 7 s on 8 vCPUs (AMD EPYC).", "RPBE relaxation of a clean slab, 2 runs (96 atoms): 72 to 321 s each on 16 vCPUs (AMD EPYC).", "search for sites and paths on the learned potential PET-OMat-S v1.0.0 (97 atoms): 70 s on 8 vCPUs (Intel Xeon).", "RPBE single points that steer the search in the DFT code, 6 runs (97 atoms): 13 to 28 s each on one H100.", "search for sites and paths on the learned potential PET-OMat-S v1.0.0, corrected to the DFT points so far, 6 runs (97 atoms): 147 to 242 s each on 8 vCPUs (AMD EPYC, Intel Xeon).", "RPBE points that settle a minimum, and its search for lower states, in the DFT code, 2 runs (97 atoms): 85 to 146 s each on one H100.", "RPBE points that settle a saddle, and its search for lower states, in the DFT code, 6 runs (97 atoms): 44 to 210 s each on one H100.", "RPBE single point of a clean slab, with the search for lower states, in the DFT code (96 atoms): 370 s on 16 vCPUs (AMD EPYC).", "RPBE states of a free atom in the DFT code (1 atoms): 49 s on 8 vCPUs (AMD EPYC).", "r²SCAN+rVV10 single point of a clean slab, with the search for lower states, in the DFT code (96 atoms): 44 s on one H100.", "r²SCAN+rVV10 states of a free atom in the DFT code (1 atoms): 242 s on 8 vCPUs (AMD EPYC).", "r²SCAN+rVV10 points that settle a minimum, and its search for lower states, in the DFT code (97 atoms): 94 s on one H100.", "r²SCAN+rVV10 points that settle a saddle, and its search for lower states, in the DFT code (97 atoms): 94 s on one H100."]}